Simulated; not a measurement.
{"formula": "SrFeNpO5", "space_group": "C2/c", "property": "electric field gradients and quadrupole couplings", "method": {"name": "r²SCAN+U (U = 2.5 eV on Fe and 1 eV on Np)", "program": "dft", "known_error": "In our tests on 74 crystals, none a known magnet or with a U, 83 quadrupole couplings lay typically 10% from the measured ones, but small ones can be far off, and in four salts with nearly degenerate d orbitals Fe's Mössbauer splittings were mostly 1.6 to 3 times too large."}, "notes": ["The gradients are for atoms at rest. Vzz is the tensor's principal value of largest size. A coupling is the size of eQVzz/h, for the isotope's tabulated quadrupole moment Q (Stone, IAEA, INDC(NDS)-0833, 2021). A site's number counts its element's sites in the structure's order.", "Spin–orbit coupling is left out, which can move the gradients at and beside Np. In our tests it moved some heavy elements' by next to nothing, and Bi's in Bi₂Se₃ by over half.", "The gradients are those of the magnetic state, whose order, uneven filling of the orbitals or slight distortion can give a site a gradient or an asymmetry that the structure's symmetry forbids. Where it makes a site's atoms differ, the largest is given. An NQR line leaves out the hyperfine field of that order, which would split it.", "The remaining notes are on the crystal's structure and ground state.", "The ground state's moments on neptunium are the spins alone, without the orbital moments that spin–orbit coupling brings. The real moments on neptunium, and their order, may be quite different, or they may vanish.", "In our tests on oxides, the gap in r²SCAN with a U missed measured ones by 0.5 eV on average, and was about as often too wide as too narrow.", "With spin–orbit coupling a gap in r²SCAN+U is usually too narrow, so it needn't be nearer the real one than the gap without.", "r²SCAN+U can choose the wrong magnetic order, or give one to a crystal that really has none."], "caution": "The crystal's structure or ground state is in some doubt; see the notes after the results.", "structure": {"cell": {"a": 6.77, "b": 9.786, "c": 7.987, "beta": 112.99}, "sites": [["Sr", "4e", 0, 0.3239, 0.25], ["Fe", "4e", 0, 0.6835, 0.25], ["Np", "4a", 0, 0, 0], ["O", "4e", 0, 0.0712, 0.25], ["O", "8f", 0.0844, 0.1999, 0.5895], ["O", "8f", 0.1863, 0.4592, 0.9162]], "relaxed_in": "r²SCAN+U (U = 2.5 eV on Fe and 1 eV on Np)", "starting_structure": "a calculated one from the Alexandria database"}, "values": {"sites": {"Sr": {"Vzz_1e21_V_per_m2": 12.0, "asymmetry": 0.28, "isotope": "87Sr", "quadrupole_coupling_size_MHz": 88.7, "highest_NQR_line_MHz": 14.7}, "Fe": {"Vzz_1e21_V_per_m2": -12.8, "asymmetry": 0.66}, "Np": {"Vzz_1e21_V_per_m2": null}, "O1": {"Vzz_1e21_V_per_m2": 3.22, "asymmetry": 0.79, "Vzz_axis": "along c", "isotope": "17O", "quadrupole_coupling_size_MHz": 1.99, "highest_NQR_line_MHz": 0.545}, "O2": {"Vzz_1e21_V_per_m2": 3.08, "asymmetry": 0.66, "Vzz_axis": "at 29° to its shortest bond (to Fe)", "isotope": "17O", "quadrupole_coupling_size_MHz": 1.91, "highest_NQR_line_MHz": 0.533}, "O3": {"Vzz_1e21_V_per_m2": 3.82, "asymmetry": 0.21, "Vzz_axis": "at 15° to its shortest bond (to Np)", "isotope": "17O", "quadrupole_coupling_size_MHz": 2.37, "highest_NQR_line_MHz": 0.704}}}, "ground_state": {"method": "r²SCAN+U", "program": "dft", "energy_above_hull_meV_per_atom": 135, "magnetic_order": "ferromagnetic"}, "notes_on_the_results": {"notes": ["In 10²¹ V/m², Vzz comes out as −24.4 (asymmetry 0.43) at Np. That isn't given as a value, since the f shell may be partly filled, and this calculation can't be relied on for which of its orbitals are filled.", "By Löwdin's projections, O1's p orbital along the axis of Vzz holds 1.49 electrons, and the two across it 1.64 each on average; O2's p orbital along the axis of Vzz holds 1.57 electrons, and the two across it 1.67 each on average; O3's p orbital along the axis of Vzz holds 1.53 electrons, and the two across it 1.66 each on average. These counts move charge from anions to cations, so they compare only between sites with like neighbours, and to about 0.03 electron. In our tests an imbalance of under 0.2 electron followed the gradient poorly.", "The remaining notes are on the crystal's structure and ground state.", "The electrons with a U may settle in several states, and this is the lowest that a search found in this cell."]}, "run_times": {"this_property": ["r²SCAN+U single point with electric field gradients (16 atoms, 192 k-points, spin-polarised): 51 s on 16 vCPUs (Intel Xeon).", "r²SCAN+U single point (16 atoms, 192 k-points, spin-polarised): 67 s on 16 vCPUs (Intel Xeon).", "Together these used 31 vCPU-minutes."]}}